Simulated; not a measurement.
{"formula": "Ba2Bi2O2S3", "space_group": "C2/m", "property": "relaxed structure and formation energy", "method": {"name": "r²SCAN+rVV10", "program": "dft", "known_error": "On compounds with a large volume per atom in our tests, it missed measured formation enthalpies by 0.06 eV per atom and volumes by 1.7% on average. Its competing phases and elements may have used one too. Put on one zero, their energies agreed within 0.13 meV per atom in nine of ten, but about one magnetic run in fifty ended in another state."}, "notes": ["A learned potential took the relaxation's first steps, and DFT finished it. No distortion of lower symmetry was looked for, except any that an order of spins or orbitals brings, so the crystal may be unstable against one.", "The values with spin–orbit coupling rest on a further run, with no atom moved. All the others leave it out. In our tests on four compounds of Pb, formation energies lay 0.12 eV per atom below measured enthalpies on average without the coupling, and 0.03 below with it.", "The hull is built from a list of measured and predicted phases of these elements, in the same method. Most of those were relaxed by a learned potential and then loosely by DFT, which in a few left the potential's cell as it was.", "Without spin–orbit coupling, which lowers free atoms of Tl, Pb, Bi and Po, the cohesive energy is too high.", "A label such as S1 counts that element's sites, in the structure's order.", "Our list of phases has no other structure of this formula, so none was compared.", "Without spin–orbit coupling, the gap in r²SCAN+rVV10 of a compound of Pb, Bi or Po can be far wider than the real one, as it is in PbTe and Bi₂Te₃.", "With spin–orbit coupling a gap in r²SCAN+rVV10 is usually too narrow, so it needn't be nearer the real one than the gap without."], "structure": {"cell": {"a": 13.59, "b": 4.06, "c": 9.697, "beta": 124.8}, "sites": [["Ba", "4i", 0.0911, 0, 0.3905], ["Bi", "4i", 0.3139, 0, 0.8697], ["O", "4i", 0.3147, 0, 0.6573], ["S", "2a", 0, 0, 0], ["S", "4i", 0.3581, 0, 0.2723]], "relaxed_in": "r²SCAN+rVV10", "before_relaxation": {"source": "a calculated one, made by putting other elements into a structure from the Materials Project or the Crystallography Open Database and relaxing it with the learned potential PET-OMat", "space_group": "C2/m", "cell": {"a": 13.852, "b": 4.117, "c": 9.947, "beta": 125.67}, "sites": [["Ba", "4i", 0.0904, 0, 0.3869], ["Bi", "4i", 0.3143, 0, 0.8676], ["O", "4i", 0.3141, 0, 0.656], ["S", "2a", 0, 0, 0], ["S", "4i", 0.356, 0, 0.2699]]}}, "values": {"formation_energy_eV_per_atom": -1.756, "energy_above_hull_meV_per_atom": 0, "cohesive_energy_eV_per_atom": 4.48, "band_gap_eV": 1.88, "gap_is_direct": false, "least_direct_gap_eV": 1.98, "density_g_per_cm3": 6.2, "volume_Å3_per_atom": 24.41, "magnetic_order": "none", "formation_energy_with_spin_orbit_eV_per_atom": -1.68, "band_gap_with_spin_orbit_eV": 1.48, "least_direct_gap_with_spin_orbit_eV": 1.54, "dimensions_of_bonding": 3, "is_polar": false, "nearest_neighbours_Å": {"Bi–O": 2.07, "Ba–O": 2.58, "Bi–S": 2.79}, "neighbours": {"Ba": "3 O (2 at 2.58 and 1 at 2.64 Å) and 5 S (1 at 3.24, 2 at 3.36 and 2 at 3.57 Å)", "Bi": "1 O at 2.07 Å and 4 S (2 at 2.79 and 2 at 2.91 Å)", "O": "1 Bi at 2.07 Å and 3 Ba (2 at 2.58 and 1 at 2.64 Å)", "S1": "4 Bi at 2.91 Å and 2 Ba at 3.24 Å", "S2": "2 Bi at 2.79 Å (93° apart) and 4 Ba (2 at 3.36 and 2 at 3.57 Å)"}, "shortest_distances_of_other_pairs_Å": {"Ba–Bi": 3.83}, "lowest_mixture_of_other_formulas": [{"formula": "BaSO4", "space_group": "Pnma", "share_of_atoms": 0.333, "formation_energy_eV_per_atom": -2.515, "structure_is_from": "the Materials Project"}, {"formula": "BaS", "space_group": "Fm-3m", "share_of_atoms": 0.259, "formation_energy_eV_per_atom": -2.448, "structure_is_from": "the Materials Project"}, {"formula": "BaBi2S4", "space_group": "P-6", "share_of_atoms": 0.259, "formation_energy_eV_per_atom": -1.084, "structure_is_from": "the Materials Project"}, {"formula": "Bi", "share_of_atoms": 0.148}], "energy_above_that_mixture_meV_per_atom": -2}, "notes_on_the_results": {"notes": ["Through its 3 O and 5 S, Ba shares faces with 3 Ba and 1 Bi, edges with 4 Ba and 3 Bi, and corners with 1 Ba and 6 Bi. Through its 1 O and 4 S, Bi shares a face with 1 Ba, edges with 3 Ba and 3 Bi, and corners with 6 Ba and 2 Bi (Bi–S–Bi 180°).", "The formation energy is relative to bcc Ba, rhombohedral Bi, O₂ molecules and orthorhombic S₈.", "No moments survive from a start with parallel spins.", "The band gap is indirect, from the zone-boundary point k = (1, 0, 0) to the zone-boundary point k = (1, 0, −0.5). The least direct gap lies at the zone-boundary point k = (1, 0, 0). Here k is in the reciprocal axes of the conventional cell."]}, "run_times": {"relaxation_and_ground_state": ["The learned potential PET-MAD, first guess at the structure, which DFT may not use (9 atoms): 16 s on 4 vCPUs (AMD EPYC).", "r²SCAN+rVV10 single point, 2 runs (9 atoms): 10 s (30 k-points) and 14 s (48 k-points, spin-polarised) on 4 vCPUs (AMD EPYC).", "r²SCAN+rVV10 single point (9 atoms, 200 k-points): 7 s on 16 vCPUs (AMD EPYC).", "r²SCAN+rVV10 relaxation (9 atoms, 48 k-points, 6 steps): 10 s on 16 vCPUs (AMD EPYC).", "r²SCAN+rVV10 single point with band energies (9 atoms, 48 k-points, bands at 89 k-points): 7 s on 16 vCPUs (AMD EPYC).", "r²SCAN+rVV10 single point with band energies (9 atoms, 48 k-points, bands at 20 k-points): 11 s on 4 vCPUs (AMD EPYC).", "r²SCAN+rVV10+SOC single point with band energies, 2 runs (9 atoms, 30 k-points): 7 s (bands at 12 k-points) and 12 s (with a search for the band edges over many further k-points) on 16 vCPUs (AMD EPYC).", "Together these used 15 vCPU-minutes."]}}